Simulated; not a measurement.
{"formula": "Ba8AuZn2", "space_group": "C2/m", "property": "Bader charges", "method": {"name": "r²SCAN, with Bader's analysis of the density", "program": "our DFT code", "known_error": "In our tests on over 100 crystals, our DFT code's and VASP's mean charges of an element differed by 0.01 e in the median, and by about 0.3 e at most, in perchlorates, where our DFT code's match a calculation with all the electrons."}, "notes": ["Sites are numbered by element in the order of the structure's list, and are given only where an element's atoms differ by 0.05 e or more.", "A Bader charge is not an oxidation state: in a salt it's usually smaller, and in an alloy it also counts how the atoms share the space.", "Our own script averages the atoms' charges, and gives any maximum of the density on a bond between two like atoms of a non-metal or metalloid to those atoms.", "The values leave out spin–orbit coupling.", "The remaining notes are on the crystal's structure and ground state.", "r²SCAN can give a metal moments that are too large, or that the real one lacks, and can choose the wrong order."], "caution": "Some of these results are doubtful; see the notes after them.", "values": {"mean_charges_e": null}, "structure": {"cell": {"a": 21.966, "b": 4.57, "c": 11.258, "beta": 93.25}, "sites": [["Ba", "4i", 0.0969, 0, 0.5434], ["Ba", "4i", 0.1511, 0, 0.9719], ["Ba", "4i", 0.2734, 0, 0.6849], ["Ba", "4i", 0.4908, 0, 0.7976], ["Au", "2a", 0, 0, 0], ["Zn", "4i", 0.3392, 0, 0.2592]], "relaxed_in": "r²SCAN", "starting_structure": "a calculated one from the Alexandria database"}, "ground_state": {"method": "r²SCAN", "program": "our DFT code", "energy_above_hull_meV_per_atom": 38, "magnetic_order": "ferromagnetic", "kind_of_order_is_decided_in_this_method": false}, "notes_on_the_results": {"notes": ["A run for this analysis departs from the ground state's: a moment differs by 0.34 μB. So one of the two isn't converged, or they are in different states. For that reason its figures, which follow, don't count as the crystal's values.", "Bader charges, in e, as each element's mean: Ba +0.62, Au −1.58 and Zn −1.70.", "Where an element's atoms differ, their charges by site are: Ba1 +0.32, Ba2 +0.83, Ba3 +0.51 and Ba4 +0.83.", "The atoms' regions have mean volumes, in Å³, of: Ba 51.0, Au 47.8 and Zn 54.1."]}, "run_times": {"this_property": ["Our DFT code, r²SCAN single point with Bader charges (11 atoms, 150 k-points, spin-polarised): 18 min on 16 vCPUs (AMD EPYC)."]}}